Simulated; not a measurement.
{"formula": "Au7Zn2Ga2", "space_group": "Imm2", "property": "plasma frequency and Fermi velocity", "method": {"name": "r²SCAN", "program": "The DFT code and BoltzTraP2 26.3.1", "known_error": "In our tests on 28 metals, its plasma frequencies missed the measured ones by 13% in the median and were mostly too high, most of all in the magnets Fe and FeSn, at 1.7 and 2.6 times the measured."}, "notes": ["BoltzTraP2 interpolated the bands from 1319 irreducible k-points. The sums over the Fermi surface are at 300 K, without spin–orbit coupling. The plasma frequency is Drude's, unscreened. All electrons are taken to have one mean free path λ, which isn't calculated. Correlations that make electrons heavier are left out."], "structure": {"cell": {"a": 4.257, "b": 12.416, "c": 7.011}, "sites": [["Au", "2a", 0, 0, 0], ["Au", "4d", 0, 0.1391, 0.3291], ["Au", "4d", 0, 0.3399, 0.5437], ["Au", "4d", 0, 0.3642, 0.1151], ["Zn", "2a", 0, 0, 0.6223], ["Zn", "2b", 0, 0.5, 0.8056], ["Ga", "4d", 0, 0.1954, 0.8284]], "relaxed_in": "r²SCAN", "starting_structure": "a calculated one from the Alexandria database"}, "values": {"plasma_frequency_eV": 6.48, "rms_fermi_velocity_1e5_m_per_s": 10.0, "resistivity_times_mean_free_path_1e-16_ohm_m2": 12.5, "lowest_plasma_frequency_eV": 5.46, "highest_plasma_frequency_eV": 7.48, "resistivity_times_mean_free_path_along_best_axis_1e-16_ohm_m2": 10.1, "resistivity_times_mean_free_path_along_worst_axis_1e-16_ohm_m2": 15.7}, "ground_state": {"method": "r²SCAN", "program": "dft", "energy_above_hull_meV_per_atom": 61, "magnetic_order": "none"}, "notes_on_the_results": {"notes": ["The plasma frequency is 7.48 eV along a, 6.34 along c and 5.46 along b, with a root mean square of 6.48. On their own k-mesh, these sums have 0.27 states per eV and atom at the Fermi level.", "The resistivity times λ is 10.1 × 10⁻¹⁶ Ω m² along a, 12.9 along c and 15.7 along b, with a harmonic mean of 12.5."]}, "run_times": {"this_property": ["r²SCAN single point with band energies, 8 runs (11 atoms, 240 k-points): from 14 s (bands at 192 k-points) to 42 s (bands at 660 k-points) on 16 vCPUs, summing to 4.3 min.", "BoltzTraP2, band interpolation and Boltzmann transport, 4 runs (11 atoms, 5 bands): from 9 s (77 irreducible k-points) to 19 s (1,319 irreducible k-points) on 4 vCPUs (AMD EPYC), summing to 49 s.", "Together these used 72 vCPU-minutes."]}}